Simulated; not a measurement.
{"formula": "Ca3Pd2Ga7", "space_group": "R-3m", "property": "electric field gradients and quadrupole couplings", "method": {"name": "r²SCAN", "program": "our DFT code", "known_error": "In our tests on 74 crystals, 83 quadrupole couplings of various elements lay typically 10% from the measured ones, and within 25% four times in five, though small ones can be far off."}, "notes": ["The gradients are for atoms at rest. Vzz is the tensor's principal value of largest size. A coupling is the size of eQVzz/h, for the isotope's tabulated quadrupole moment Q (Stone, IAEA, INDC(NDS)-0833, 2021). A site's number counts its element's sites in the structure's order.", "The gradient at Pd is what is left of large parts that cancel. In our repeats of gradients over 0.3 × 10²¹ V/m² that passed our other checks, our DFT code's and VASP's sizes differed by over a quarter at 3 of 36 sites of Pd and 12 of 55 of Pt."], "caution": "Some of these results are doubtful; see the notes after them.", "structure": {"cell": {"a": 5.525, "c": 25.918}, "sites": [["Ca", "3a", 0, 0, 0], ["Ca", "6c", 0, 0, 0.144], ["Pd", "6c", 0, 0, 0.3377], ["Ga", "3b", 0, 0, 0.5], ["Ga", "18h", 0.1613, 0.8387, 0.2534]], "relaxed_in": "r²SCAN", "starting_structure": "a calculated one from the Alexandria database"}, "values": {"sites": {"Ca1": {"Vzz_1e21_V_per_m2": 3.05, "asymmetry": 0.0, "isotope": "43Ca", "quadrupole_coupling_size_MHz": 3.0, "highest_NQR_line_MHz": 0.644}, "Ca2": {"Vzz_1e21_V_per_m2": -0.15, "asymmetry": 0.0, "isotope": "43Ca", "quadrupole_coupling_size_MHz": 0.153, "highest_NQR_line_MHz": 0.033}, "Pd": {"Vzz_1e21_V_per_m2": -0.56, "asymmetry": 0.0, "isotope": "105Pd", "quadrupole_coupling_size_MHz": 8.98, "highest_NQR_line_MHz": 2.69}, "Ga1": {"Vzz_1e21_V_per_m2": 3.35, "asymmetry": 0.0, "Vzz_axis": "along c", "isotope": "69Ga", "quadrupole_coupling_size_MHz": 13.8, "highest_NQR_line_MHz": 6.92}, "Ga2": {"Vzz_1e21_V_per_m2": -4.91, "asymmetry": 0.29, "Vzz_axis": "at 26° to its shortest bond (to Pd)", "isotope": "69Ga", "quadrupole_coupling_size_MHz": 20.3, "highest_NQR_line_MHz": 10.3}}}, "ground_state": {"method": "r²SCAN", "program": "our DFT code", "energy_above_hull_meV_per_atom": 78, "magnetic_order": "none"}, "notes_on_the_results": {"notes": ["At Ga2, a coarser mesh of k-points changes the gradient by 6%.", "By Löwdin's projections, Ga1's p orbital along the axis of Vzz holds 0.62 electrons, and the two across it 0.78 each on average; Ga2's p orbital along the axis of Vzz holds 0.85 electrons, and the two across it 0.72 each on average. These counts move charge from anions to cations, so they compare only between sites with like neighbours, and to about 0.03 electron. In our tests an imbalance of under 0.2 electron followed the gradient poorly.", "At Ca1, Ca2 and Pd, a coarser mesh of k-points may change the gradient by up to a quarter, or by 0.04 × 10²¹ V/m² where it is small."]}, "run_times": {"this_property": ["Our DFT code, r²SCAN single point with electric field gradients (12 atoms, 864 k-points): 12 s on 16 vCPUs (AMD EPYC).", "Our DFT code, r²SCAN single point with electric field gradients (12 atoms, 500 k-points): 22 s on 4 vCPUs (AMD EPYC).", "Our DFT code, r²SCAN single point (12 atoms, 500 k-points): 34 s on 4 vCPUs (AMD EPYC).", "Together these used 6.9 vCPU-minutes."]}}